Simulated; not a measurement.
{"formula": "FeGaSbO6", "space_group": "C2/c", "property": "Bader charges", "method": {"name": "r²SCAN+U (U = 2.5 eV on Fe), with Bader's analysis of the density", "program": "our DFT code", "known_error": "In our tests on over 100 crystals, our DFT code's and VASP's mean charges of an element differed by 0.01 e in the median, and by about 0.3 e at most, in perchlorates, where our DFT code's match a calculation with all the electrons."}, "notes": ["Sites are numbered by element in the order of the structure's list, and are given only where an element's atoms differ by 0.05 e or more.", "A Bader charge is not an oxidation state: in a salt it's usually smaller, and in an alloy it also counts how the atoms share the space.", "Our own script averages the atoms' charges, and gives any maximum of the density on a bond between two like atoms of a non-metal or metalloid to those atoms.", "The values leave out spin–orbit coupling.", "The remaining notes are on the crystal's structure and ground state.", "In our tests on oxides, the gap in r²SCAN with a U missed measured ones by 0.5 eV on average, and was about as often too wide as too narrow.", "r²SCAN+U can choose the wrong magnetic order, or give one to a crystal that really has none."], "structure": {"cell": {"a": 5.164, "b": 8.762, "c": 8.552, "beta": 94.08}, "sites": [["Fe", "4a", 0, 0, 0], ["Ga", "4e", 0, 0.3281, 0.25], ["Sb", "4e", 0, 0.672, 0.25], ["O", "8f", 0.1356, 0.4998, 0.1171], ["O", "8f", 0.1625, 0.1663, 0.1312], ["O", "8f", 0.1655, 0.1657, 0.6324]], "relaxed_in": "r²SCAN+U (U = 2.5 eV on Fe)", "starting_structure": "a calculated one from the Alexandria database"}, "values": {"mean_charges_e": {"Fe": 2.01, "Ga": 2.01, "Sb": 3.05, "O": -1.18}, "charges_of_unlike_sites_e": {"O1": -1.02, "O2": -1.25, "O3": -1.26}, "mean_basin_volumes_Å3": {"Fe": 8.0, "Ga": 6.9, "Sb": 9.0, "O": 12.1}}, "ground_state": {"method": "r²SCAN+U", "program": "our DFT code", "energy_above_hull_meV_per_atom": 178, "magnetic_order": "ferrimagnetic"}, "notes_on_the_results": {"notes": ["The remaining notes are on the crystal's structure and ground state.", "The crystal's relaxation began in space group P-31c with 18 atoms in the primitive cell, and didn't keep that symmetry."]}, "run_times": {"this_property": ["Our DFT code, r²SCAN+U single point with Bader charges (36 atoms, 300 k-points, spin-polarised): 2.8 min on 32 vCPUs (AMD EPYC)."]}}